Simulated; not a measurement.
{"formula": "Ni5AlSi2", "space_group": "Pbam", "property": "Bader charges", "method": {"name": "r²SCAN, with Bader's analysis of the density", "program": "our DFT code", "known_error": "In our tests on over 100 crystals, our DFT code's and VASP's mean charges of an element differed by 0.01 e in the median, and by about 0.3 e at most, in perchlorates, where our DFT code's match a calculation with all the electrons."}, "notes": ["Sites are numbered by element in the order of the structure's list, and are given only where an element's atoms differ by 0.05 e or more.", "A Bader charge is not an oxidation state: in a salt it's usually smaller, and in an alloy it also counts how the atoms share the space.", "Our own script averages the atoms' charges, and gives any maximum of the density on a bond between two like atoms of a non-metal or metalloid to those atoms.", "Electrons between the atoms, as in an electride, count as an atom's unless the density has a maximum there."], "structure": {"cell": {"a": 4.914, "b": 9.811, "c": 3.599}, "sites": [["Ni", "2a", 0, 0, 0], ["Ni", "4g", 0.0482, 0.257, 0], ["Ni", "4h", 0.2193, 0.6151, 0.5], ["Al", "2c", 0, 0.5, 0], ["Si", "4h", 0.1969, 0.8606, 0.5]], "relaxed_in": "r²SCAN", "starting_structure": "a calculated one from the Alexandria database"}, "values": {"mean_charges_e": {"Ni": -0.5, "Al": 2.14, "Si": 0.19}, "charges_of_unlike_sites_e": {"Ni1": -0.48, "Ni2": -0.38, "Ni3": -0.64}, "mean_basin_volumes_Å3": {"Ni": 11.7, "Al": 4.5, "Si": 11.8}}, "ground_state": {"method": "r²SCAN", "program": "our DFT code", "energy_above_hull_meV_per_atom": 80, "magnetic_order": "none"}, "run_times": {"this_property": ["Our DFT code, r²SCAN single point with Bader charges (16 atoms, 512 k-points): 35 s on 16 vCPUs (Intel Xeon)."]}}